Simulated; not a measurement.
{"material": "an amorphous solid of 69.1% In₂O₃, 14.1% SnO₂, 16.7% ZnO by moles", "nominal_atomic_percent": {"In": 32.8, "O": 59.88, "Sn": 3.36, "Zn": 3.97}, "how_its_cells_were_made": "The learned potential PET-MAD-S 1.6 cooled 6 melts of about 99 atoms (starting temperature 3000 to 3700 K) at 67 to 81 K/ps, with its pressure corrected to DFT's, to 45% of their starting temperature, and then to 300 K in a few ps. VASP, in r²SCAN+rVV10 without spin, then relaxed each glass's atoms and volume at 0 K. Springs kept the hot anions from pairing. So fast a quench leaves more disorder than a real glass has, and the composition may really crystallise or unmix.", "cell": "Number 1 of 6. One cell's values scatter about the glass's.", "atoms_in_the_cell": {"In": 32, "O": 58, "Sn": 3, "Zn": 4}, "structure": {"method": "A learned potential's quench, last relaxed in r²SCAN+rVV10 by our DFT code.", "cubic_cell_side_angstrom": 10.815, "positions_angstrom": {"In": [[8.29, 9.68, 9.67], [1.58, 0.96, 1.33], [7.61, 5.36, 4.83], [10.38, 5.99, 2.43], [9.66, 2.98, 2.66], [9.73, 4.02, 7.26], [7.02, 0.5, 1.25], [7.64, 7.81, 2.04], [4.91, 6.29, 2.48], [0.23, 7.0, 8.54], [9.34, 0.25, 6.39], [8.23, 5.6, 10.63], [4.23, 8.01, 7.39], [7.78, 7.25, 7.54], [1.49, 9.7, 6.23], [3.81, 1.6, 6.44], [5.37, 3.41, 0.48], [1.69, 6.38, 5.34], [2.87, 4.31, 7.95], [2.85, 6.51, 10.74], [6.97, 2.11, 4.19], [6.37, 10.49, 7.28], [9.89, 10.62, 3.07], [6.09, 4.44, 8.11], [9.68, 7.92, 5.0], [2.07, 8.72, 3.03], [1.06, 2.62, 4.95], [4.02, 1.14, 9.73], [4.53, 5.15, 5.29], [6.55, 9.44, 4.46], [0.28, 4.21, 10.45], [0.73, 1.29, 8.5]], "O": [[9.37, 7.19, 0.9], [8.39, 1.28, 2.71], [5.96, 2.36, 2.28], [3.91, 4.87, 1.23], [9.54, 4.45, 1.19], [3.05, 5.62, 3.8], [8.09, 8.68, 6.07], [2.61, 8.42, 4.98], [10.53, 9.94, 4.96], [1.64, 0.39, 10.17], [5.61, 10.5, 2.65], [8.8, 0.63, 10.79], [7.05, 9.21, 0.51], [0.45, 7.59, 6.58], [0.3, 1.5, 3.1], [6.2, 1.43, 10.34], [4.18, 9.98, 10.4], [10.12, 2.67, 9.21], [0.52, 7.32, 3.71], [4.21, 7.21, 9.37], [8.13, 0.43, 8.2], [6.46, 6.43, 0.92], [5.05, 1.05, 7.92], [9.04, 5.83, 6.36], [6.56, 8.8, 8.55], [4.56, 3.91, 9.39], [5.22, 9.29, 6.05], [1.31, 7.97, 10.09], [7.76, 3.23, 7.79], [2.91, 10.65, 2.55], [1.7, 5.35, 9.29], [2.06, 0.92, 5.68], [7.36, 3.7, 10.55], [5.04, 1.45, 4.73], [0.03, 10.38, 7.68], [5.86, 4.81, 3.76], [2.85, 9.48, 7.78], [3.48, 7.8, 1.67], [6.96, 6.13, 9.07], [8.71, 6.55, 3.57], [8.47, 3.5, 4.37], [3.35, 6.2, 6.73], [3.73, 1.88, 0.92], [6.03, 7.7, 3.46], [0.49, 9.69, 1.79], [9.28, 8.05, 8.97], [1.22, 4.38, 6.35], [2.56, 2.22, 8.3], [0.47, 4.26, 3.51], [1.31, 5.73, 1.22], [1.24, 3.02, 1.01], [2.88, 2.76, 3.53], [4.44, 3.62, 6.65], [6.24, 5.87, 6.44], [9.85, 5.33, 9.12], [8.39, 9.27, 3.31], [7.45, 0.43, 5.45], [10.32, 2.16, 6.38]], "Sn": [[4.26, 1.35, 2.89], [2.25, 4.26, 2.35], [8.05, 2.09, 9.49]], "Zn": [[4.46, 9.5, 1.38], [5.91, 7.69, 10.13], [2.48, 9.47, 9.66], [10.73, 8.44, 0.47]]}}, "density": {"method": "The volume that VASP's r²SCAN+rVV10 gave after the learned potential's quench.", "known_error": "It was 4% from the measured density (root mean square) in 45 oxide glasses and dense films.", "g_per_cm3": 6.85}, "thermal_conductivity": {"method": "Calculated by the harmonic theory of Allen and Feldman, in r²SCAN+rVV10 without spin, by our plane-wave PAW DFT code. That relaxed the cell's atoms again at its volume, to 0.003 eV/Å, and found its force constants by perturbation theory, at 500 eV and Γ. They were interpolated to 4×4×4 wavevectors, with the long-ranged forces of the Born charges. A mode's diffusivity sums its couplings to the others by the heat flux, and we gave that sum's delta function a Gaussian's standard deviation of 1 meV, which is four spacings of the lower half of the modes. The modes have Bose–Einstein statistics, and the structure is frozen at every temperature. Anharmonicity, the long free paths of sound waves, any electrons' heat and a film's interfaces are left out.", "known_error": "It usually reads low, and it failed its check on films. For about 55 bulk oxide glasses at room temperature, it gave a median 0.8 of the measured value, and 0.65 to 1.1 for eight in ten. About a quarter of those were measured as diffusivities, which we multiplied by our own heat capacities. For 19 oxide and nitride films the median was 0.8 too, but that range was 0.5 to 1.6, and it predicted the changes between one laboratory's films no better than assuming none. In–Zn and In–Ga–Zn oxides read 0.45 to 0.75, and no oxide of Hf or Zr could be checked. Other temperatures are nearly unchecked, and the cold values can be much lower still, as Si₃N₄'s was at 100 K.", "at_300_k_w_per_m_k": 0.81, "along_x_y_and_z_at_300_k_w_per_m_k": [0.804, 0.831, 0.795], "by_temperature_w_per_m_k": {"100 K": 0.46, "150 K": 0.601, "200 K": 0.699, "250 K": 0.765, "300 K": 0.81, "400 K": 0.864, "500 K": 0.893, "600 K": 0.91}}, "dielectric_response": {"method": "Perturbation theory in r²SCAN+rVV10 by our DFT code, on a shifted 2×2×2 mesh, with the ions' part from the harmonic modes at Γ. One soft mode can dominate that part in a cell.", "known_error": "These weren't themselves checked against measurements. In 356 oxide cells both constants were a median 2% above those of a method in VASP, whose static constant erred by about 25% against measured oxides. That one was 1.6 to 1.8 times too high for five of nine films with much La or Zr, and only 0.4 to 0.6 of the four highest measured constants, those of Nb₂O₅, SrTa₂O₆, LaLuO₃ and a bismuth borate.", "electronic_dielectric_constant": 4.55, "static_dielectric_constant": 19.9, "mean_born_charges_e": {"In": 3.26, "O": -2.16, "Sn": 4.01, "Zn": 2.14}}, "run_times": ["r²SCAN+rVV10 relaxation, perturbation theory with a field and Allen–Feldman sums in our DFT code (97 atoms): 675 s on 16 vCPUs (AMD EPYC)."]}